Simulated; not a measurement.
{"material": "amorphous CaMgO₂ on GaN", "family": "amorphous insulators on GaN and silicon carbide", "design": {"channel": "GaN", "host": "Ca", "guest": "Mg", "share": 0.5, "nitrogen": 0}, "what": "one cell of amorphous CaMgO₂", "formula": "Ca30Mg30O60", "method": "Quenched from the melt with the learned potential PET-MAD, which also gave the vibrations, and relaxed with its cell in r²SCAN (our DFT code). The gap with vibrations is from one snapshot, so its difference from the gap at rest is noisy. A gap is at Γ. It passes over one filled level for every 20 anions, and up to as many empty ones that are spread over fewer than ten atoms. The optical permittivity is from r²SCAN in VASP.", "check_against_measurements": {"summary": "Barriers for holes were compared with 18 photoemission values from three groups, mostly of simple oxides on GaN. A change of insulator within one group's values was 0.63 eV off, against 1.03 eV for predicting no change, but among the metal oxides alone it was hardly better than predicting no change. Barriers for electrons failed the same check (1.6 eV off, no better than no change), and oxynitrides, the interface's own dipole and the other properties are unchecked.", "properties": {"barrier for holes": {"bar": "missed, with an error in a change of 0.63 eV, where 0.5 was allowed and predicting no change gives 1.03", "least_change_taken_as_resolved": "0.65 eV"}}, "failed": {"barrier for electrons": "an error in a change of 1.63 eV, against a bar of 0.50 and 1.60 for predicting no change"}}, "known_limit": "Against 12 measured cases on GaN and SiC, ten of this method's conduction edges were within about 0.8 eV, as often high as low. MgO's was about 3 eV too low, and that of an oxide of Al and Ti 1.5 eV too high. So a change in the barrier for electrons between insulators was no better than predicting none.", "caveats": ["By our own rule, a cell is partly crystallised if its cations' strongest Bragg peak is over half a perfect crystal's. Glassy ones have 0.15 to 0.4 of it, and some lie between.", "The hybrid's gaps of these glasses can miss those of real films by about 2 eV either way. Silica's is 9.9 eV against a measured 8.9 (Afanas'ev and Stesmans, 2000), and MgO's barriers on GaN are 2.3 eV for holes and 0.1 for electrons, against a measured 1.2 and 2.8 (Supardan and colleagues, 2019)."], "quench_ps": 14.1, "partly_crystallised": false, "density_g_cm3": 2.814, "optical_permittivity_zz": 3.096, "gap_ev": {"r2scan": 2.915, "hse06": 3.889, "dielectric_dependent_pbe0": 5.253, "dielectric_dependent_pbe0_with_vibrations": 5.068}, "cations": {"Ca": {"anions_around": 5.167, "median_bond_angstrom": 2.356}, "Mg": {"anions_around": 4.233, "median_bond_angstrom": 1.998}}, "largest_force_left_ev_angstrom": 0.023, "structure_from_learned_potential": {"lattice_angstrom": [[11.971, 0.0, 0.0], [0.0, 11.971, 0.0], [0.0, 0.0, 11.971]], "sites_fractional": [["O", 0.6817, 0.8792, 0.4039], ["Ca", 0.4617, 0.5472, 0.3489], ["O", 0.0252, 0.5196, 0.3779], ["O", 0.9354, 0.7811, 0.2649], ["Ca", 0.3591, 0.0512, 0.3472], ["O", 0.4911, 0.7349, 0.3291], ["Ca", 0.0061, 0.7513, 0.591], ["Mg", 0.6178, 0.5887, 0.7909], ["O", 0.2696, 0.1361, 0.4906], ["Ca", 0.4782, 0.781, 0.0387], ["Mg", 0.7469, 0.6043, 0.5583], ["O", 0.6069, 0.5537, 0.477], ["O", 0.1071, 0.9845, 0.1784], ["Mg", 0.8517, 0.8943, 0.3665], ["O", 0.3771, 0.7817, 0.8698], ["O", 0.4728, 0.5435, 0.7047], ["O", 0.0593, 0.0837, 0.735], ["O", 0.0154, 0.5382, 0.0963], ["Ca", 0.5459, 0.4693, 0.051], ["Ca", 0.1766, 0.1511, 0.1114], ["O", 0.8683, 0.3037, 0.9943], ["O", 0.7451, 0.1266, 0.8656], ["O", 0.4454, 0.303, 0.5603], ["O", 0.9705, 0.9083, 0.4792], ["O", 0.2994, 0.1306, 0.7462], ["Ca", 0.3843, 0.9901, 0.8856], ["Mg", 0.7114, 0.6716, 0.0195], ["Mg", 0.306, 0.7663, 0.5104], ["Ca", 0.6938, 0.3148, 0.8956], ["Ca", 0.1775, 0.3948, 0.0021], ["Mg", 0.4376, 0.2651, 0.0147], ["Ca", 0.1742, 0.2116, 0.6307], ["O", 0.5631, 0.6349, 0.9382], ["Ca", 0.0022, 0.4072, 0.2354], ["Mg", 0.6504, 0.9269, 0.1465], ["Mg", 0.4412, 0.0257, 0.1185], ["O", 0.5, 0.3507, 0.8896], ["Ca", 0.7918, 0.2454, 0.599], ["O", 0.9481, 0.2342, 0.4936], ["Mg", 0.5055, 0.6545, 0.5784], ["O", 0.6791, 0.2259, 0.4215], ["O", 0.9655, 0.5752, 0.6355], ["O", 0.8283, 0.3172, 0.2542], ["Mg", 0.6362, 0.0835, 0.9814], ["O", 0.073, 0.7702, 0.7838], ["Mg", 0.3436, 0.2705, 0.4316], ["O", 0.1997, 0.9528, 0.9077], ["Ca", 0.5441, 0.8355, 0.7605], ["O", 0.6528, 0.6916, 0.6664], ["Ca", 0.3768, 0.0124, 0.6059], ["Ca", 0.7192, 0.4225, 0.3934], ["Mg", 0.798, 0.9595, 0.9005], ["O", 0.5111, 0.0419, 0.4699], ["Mg", 0.0576, 0.9334, 0.8216], ["O", 0.6065, 0.2264, 0.0623], ["Ca", 0.9473, 0.1691, 0.8849], ["Ca", 0.5646, 0.2415, 0.2481], ["O", 0.3605, 0.6157, 0.4992], ["Mg", 0.3501, 0.784, 0.2637], ["O", 0.1643, 0.4035, 0.6415], ["O", 0.8314, 0.7172, 0.4834], ["O", 0.5376, 0.9569, 0.0047], ["Ca", 0.7488, 0.861, 0.5906], ["Mg", 0.1841, 0.1111, 0.8528], ["O", 0.1489, 0.7359, 0.481], ["O", 0.7172, 0.9038, 0.774], ["O", 0.557, 0.0364, 0.2358], ["Mg", 0.9886, 0.6968, 0.9193], ["Mg", 0.9088, 0.6576, 0.1525], ["O", 0.3826, 0.222, 0.2767], ["Ca", 0.999, 0.424, 0.5306], ["Ca", 0.1075, 0.8722, 0.3518], ["Ca", 0.9435, 0.9038, 0.1001], ["O", 0.5084, 0.0294, 0.7463], ["O", 0.596, 0.4366, 0.2386], ["O", 0.7147, 0.4634, 0.7807], ["O", 0.3157, 0.8806, 0.3936], ["Mg", 0.5103, 0.8676, 0.4328], ["O", 0.6444, 0.7656, 0.1347], ["O", 0.2537, 0.6596, 0.2179], ["Ca", 0.6745, 0.7078, 0.3127], ["Mg", 0.2112, 0.774, 0.8832], ["O", 0.7941, 0.4374, 0.567], ["Ca", 0.1071, 0.5514, 0.7534], ["Mg", 0.1606, 0.632, 0.0864], ["O", 0.7784, 0.0562, 0.5964], ["O", 0.3489, 0.8907, 0.1379], ["Mg", 0.303, 0.3581, 0.2258], ["Mg", 0.8602, 0.5074, 0.7345], ["O", 0.3543, 0.1263, 0.0228], ["O", 0.9524, 0.9842, 0.928], ["O", 0.9574, 0.539, 0.8613], ["O", 0.3109, 0.4217, 0.3789], ["O", 0.121, 0.2241, 0.9451], ["O", 0.7631, 0.0017, 0.06], ["O", 0.6276, 0.2303, 0.6772], ["O", 0.2118, 0.5815, 0.9213], ["Ca", 0.335, 0.4582, 0.5847], ["Ca", 0.8057, 0.1772, 0.1231], ["Ca", 0.9621, 0.0601, 0.5706], ["Mg", 0.9219, 0.6449, 0.3712], ["O", 0.7408, 0.507, 0.0341], ["Mg", 0.1968, 0.9002, 0.0736], ["O", 0.4506, 0.8199, 0.586], ["O", 0.8146, 0.5703, 0.2666], ["O", 0.1083, 0.771, 0.0218], ["O", 0.8157, 0.0522, 0.3024], ["O", 0.3676, 0.4004, 0.0807], ["Ca", 0.3898, 0.5826, 0.8666], ["Ca", 0.1988, 0.582, 0.3808], ["O", 0.1536, 0.3237, 0.1742], ["Mg", 0.8441, 0.1974, 0.3686], ["Ca", 0.5988, 0.4153, 0.6342], ["Mg", 0.5613, 0.1859, 0.5306], ["Ca", 0.4549, 0.229, 0.7527], ["Mg", 0.8966, 0.4651, 0.9883], ["Mg", 0.659, 0.0406, 0.3743], ["Mg", 0.7513, 0.4469, 0.1795], ["Mg", 0.673, 0.0649, 0.728], ["O", 0.8625, 0.735, 0.0145]]}, "structure_after_r2scan": {"lattice_angstrom": [[11.945, -0.073, -0.282], [-0.073, 11.744, -0.07], [-0.282, -0.07, 12.17]], "sites_fractional": [["O", 0.6792, 0.8786, 0.4067], ["Ca", 0.4603, 0.545, 0.3477], ["O", 0.0238, 0.5162, 0.3816], ["O", 0.9424, 0.7847, 0.2678], ["Ca", 0.3455, 0.0461, 0.3375], ["O", 0.4914, 0.7321, 0.323], ["Ca", 0.0105, 0.7557, 0.5911], ["Mg", 0.6202, 0.5849, 0.7913], ["O", 0.2632, 0.1319, 0.4834], ["Ca", 0.4759, 0.7795, 0.0347], ["Mg", 0.7593, 0.605, 0.5577], ["O", 0.6125, 0.5546, 0.4731], ["O", 0.1188, 0.99, 0.1827], ["Mg", 0.8522, 0.8906, 0.3751], ["O", 0.3745, 0.781, 0.8637], ["O", 0.4754, 0.543, 0.7001], ["O", 0.0552, 0.0851, 0.7415], ["O", 0.0156, 0.5424, 0.0989], ["Ca", 0.5407, 0.474, 0.0556], ["Ca", 0.1834, 0.1563, 0.1077], ["O", 0.8739, 0.3044, 0.0084], ["O", 0.7423, 0.1301, 0.8701], ["O", 0.4439, 0.3015, 0.5553], ["O", 0.9799, 0.9121, 0.4813], ["O", 0.2975, 0.1322, 0.741], ["Ca", 0.3827, 0.9894, 0.8782], ["Mg", 0.7101, 0.6718, 0.0204], ["Mg", 0.3111, 0.7635, 0.5087], ["Ca", 0.6926, 0.3211, 0.9063], ["Ca", 0.172, 0.4017, 0.0043], ["Mg", 0.4342, 0.2673, 0.0084], ["Ca", 0.1695, 0.2093, 0.6229], ["O", 0.5632, 0.6366, 0.9325], ["Ca", 0.0013, 0.4068, 0.2332], ["Mg", 0.6548, 0.927, 0.1465], ["Mg", 0.4433, 0.0247, 0.1135], ["O", 0.4937, 0.3577, 0.8893], ["Ca", 0.7924, 0.2433, 0.6045], ["O", 0.9489, 0.2323, 0.5042], ["Mg", 0.5136, 0.6522, 0.575], ["O", 0.6796, 0.2236, 0.4222], ["O", 0.9558, 0.5806, 0.6381], ["O", 0.8279, 0.3162, 0.2612], ["Mg", 0.6353, 0.0841, 0.9806], ["O", 0.0683, 0.7697, 0.7874], ["Mg", 0.3397, 0.2663, 0.4265], ["O", 0.2008, 0.9561, 0.91], ["Ca", 0.5416, 0.8321, 0.7631], ["O", 0.6635, 0.683, 0.6674], ["Ca", 0.3793, 0.0142, 0.5976], ["Ca", 0.7211, 0.4203, 0.3928], ["Mg", 0.7972, 0.9592, 0.9047], ["O", 0.5058, 0.0419, 0.4607], ["Mg", 0.0551, 0.9356, 0.829], ["O", 0.6044, 0.2292, 0.0614], ["Ca", 0.9471, 0.1722, 0.8921], ["Ca", 0.5602, 0.2396, 0.2441], ["O", 0.3665, 0.6136, 0.4939], ["Mg", 0.3491, 0.7797, 0.2589], ["O", 0.1639, 0.4077, 0.6427], ["O", 0.8343, 0.7214, 0.477], ["O", 0.5357, 0.9554, 0.0014], ["Ca", 0.7375, 0.8588, 0.5937], ["Mg", 0.1882, 0.1184, 0.8511], ["O", 0.1511, 0.7334, 0.4856], ["O", 0.7136, 0.9028, 0.7772], ["O", 0.5629, 0.0389, 0.2295], ["Mg", 0.9855, 0.6998, 0.9215], ["Mg", 0.9097, 0.6602, 0.1547], ["O", 0.3772, 0.2188, 0.2728], ["Ca", 0.9967, 0.4262, 0.5336], ["Ca", 0.109, 0.8773, 0.3572], ["Ca", 0.9472, 0.9073, 0.1053], ["O", 0.5062, 0.029, 0.7454], ["O", 0.5966, 0.4381, 0.2383], ["O", 0.7164, 0.4571, 0.7834], ["O", 0.3163, 0.8732, 0.39], ["Mg", 0.5086, 0.8666, 0.4279], ["O", 0.6444, 0.7624, 0.1352], ["O", 0.2568, 0.6476, 0.2188], ["Ca", 0.6731, 0.7041, 0.313], ["Mg", 0.2108, 0.7714, 0.8874], ["O", 0.794, 0.4339, 0.5704], ["Ca", 0.1032, 0.5558, 0.7569], ["Mg", 0.161, 0.6348, 0.087], ["O", 0.7756, 0.0511, 0.6035], ["O", 0.3509, 0.8878, 0.1365], ["Mg", 0.3019, 0.3604, 0.2238], ["Mg", 0.8569, 0.5084, 0.7367], ["O", 0.354, 0.1251, 0.0177], ["O", 0.9535, 0.985, 0.9348], ["O", 0.958, 0.536, 0.8643], ["O", 0.3074, 0.4193, 0.377], ["O", 0.1241, 0.2301, 0.9431], ["O", 0.7644, 0.001, 0.0606], ["O", 0.6269, 0.228, 0.6724], ["O", 0.2141, 0.5866, 0.9233], ["Ca", 0.3334, 0.458, 0.5803], ["Ca", 0.807, 0.177, 0.1293], ["Ca", 0.9571, 0.0572, 0.5805], ["Mg", 0.9257, 0.6468, 0.3705], ["O", 0.7375, 0.5029, 0.0345], ["Mg", 0.1983, 0.9068, 0.0719], ["O", 0.4605, 0.8199, 0.5821], ["O", 0.8173, 0.5728, 0.263], ["O", 0.1083, 0.7743, 0.023], ["O", 0.816, 0.0481, 0.3066], ["O", 0.3665, 0.3988, 0.0824], ["Ca", 0.3902, 0.5743, 0.8579], ["Ca", 0.1985, 0.5793, 0.3788], ["O", 0.1506, 0.3275, 0.1719], ["Mg", 0.8458, 0.1956, 0.3748], ["Ca", 0.6031, 0.4166, 0.628], ["Mg", 0.561, 0.1854, 0.5252], ["Ca", 0.4565, 0.2322, 0.7471], ["Mg", 0.8958, 0.4688, 0.9916], ["Mg", 0.658, 0.0403, 0.3717], ["Mg", 0.7503, 0.4452, 0.1801], ["Mg", 0.671, 0.066, 0.7307], ["O", 0.862, 0.7353, 0.016]]}, "run_times": ["r²SCAN and HSE06 on the channel's crystal in our DFT code (4 atoms): 11 s on 16 vCPUs (Intel Xeon).", "melt, quench and vibrations of the glass with PET-MAD, 6 runs (120 atoms): 2,224 to 3,639 s each on 4 vCPUs (AMD EPYC).", "r²SCAN relaxation of the glass in our DFT code, 6 runs (120 atoms): 100 to 439 s each on 16 vCPUs (AMD EPYC, Intel Xeon).", "levels of the glass in our DFT code, once with HSE06 and twice with dielectric-dependent PBE0, 6 runs (120 atoms): 294 to 620 s each on 16 vCPUs (AMD EPYC).", "melt and quench of the insulator on the channel with PET-MAD, 10 runs (305 atoms): 1,133 to 4,837 s each on 16 vCPUs (AMD EPYC, Intel Xeon).", "r²SCAN relaxation of the stack in our DFT code, 10 runs (395 atoms): 416 to 1,172 s each on 16 vCPUs (AMD EPYC, Intel Xeon)."]}